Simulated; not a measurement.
{"formula": "WSe2", "space_group": "P6_3/mmc", "property": "the optical frequencies, with the atoms that move in each", "method": {"name": "lattice dynamics at Γ, starting from the crystal as relaxed in rev-vdW-DF2", "program": "VASP 6.6.1", "run_in": "rev-vdW-DF2", "as_run": ["VASP calculated the vibrations at Γ from displacements in rev-vdW-DF2, for the relaxed crystal."], "in_general": "The harmonic frequencies at the zone centre of the primitive cell are calculated in the ground state's own method and magnetic order, for a metal or an insulator. They leave out the longitudinal shift, anharmonicity and the rest of the zone, so they can't show that a crystal is stable. Against 15 or more crystals' measurements, r²SCAN's and HSE06's highest frequency was typically 2 or 3% off, more if soft. Our DFT code gives the force constants, or VASP the forces on displaced atoms, from which our own scripts take them. The scripts impose the crystal's symmetry and the acoustic sum rule, and find the modes."}, "notes": ["VASP calculated the vibrations at Γ from displacements in rev-vdW-DF2, for the relaxed crystal."], "structure": {"cell": {"a": 3.301, "c": 13.098}, "sites": [["W", "2c", "1/3", "2/3", 0.25], ["Se", "4f", "1/3", "2/3", 0.6213]], "relaxed_in": "rev-vdW-DF2", "starting_structure": "a measured one from the Crystallography Open Database"}, "values": {"lowest_optical_vibration_at_Γ_in_cm⁻¹": 22, "highest_vibration_at_Γ_without_the_longitudinal_shift_in_cm⁻¹": 300}, "notes_on_the_results": {"notes": ["Optical vibrations at Γ in cm⁻¹, each with the element that has the largest share of its kinetic energy: 22 (×2, 54% W), 38 (55% W), 168 (×2, 100% Se), 170 (×2, 100% Se), 239 (×2, 54% Se), 239 (×2, 54% Se), 241 (100% Se), 245 (100% Se), 298 (54% Se), 300 (55% Se). In a polar crystal these are the transverse frequencies.", "Each element's frequency in cm⁻¹, if one of its atoms moved in every primitive cell, all in step, with the other atoms held, as a root mean square over sites and directions: W 177 and Se 194. That leaves out the forces between an atom and its own copies, the nearest 3.3 Å away, so an atom that moved alone could be far faster. The root mean square of all the frequencies at Γ, with the three acoustic ones as zero, is 189 cm⁻¹."]}, "run_times": {"this_calculation": ["VASP, rev-vdW-DF2 forces in one displaced cell for Γ phonons, 4 runs (6 atoms, 128 k-points): 52 s to 1.9 min each on 16 vCPUs, summing to 5.1 min."]}}